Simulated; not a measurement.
{"formula": "Mo2CuGa5", "space_group": "Cmmm", "property": "electric field gradients and quadrupole couplings", "method": {"name": "r²SCAN", "program": "dft", "known_error": "In our tests on 74 crystals, 83 quadrupole couplings of various elements lay typically 10% from the measured ones, and within 25% four times in five, though small ones can be far off."}, "notes": ["The gradients are for atoms at rest. Vzz is the tensor's principal value of largest size. A coupling is the size of eQVzz/h, for the isotope's tabulated quadrupole moment Q (Stone, IAEA, INDC(NDS)-0833, 2021). A site's number counts its element's sites in the structure's order."], "caution": "The crystal's structure or ground state is in some doubt; see the notes after the results.", "values": {"sites": {"Mo1": {"Vzz_1e21_V_per_m2": -10.7, "asymmetry": 0.68, "isotope": "95Mo", "quadrupole_coupling_size_MHz": 5.71, "highest_NQR_line_MHz": 1.59}, "Mo2": {"Vzz_1e21_V_per_m2": -10.1, "asymmetry": 0.63, "isotope": "95Mo", "quadrupole_coupling_size_MHz": 5.39, "highest_NQR_line_MHz": 1.52}, "Cu": {"Vzz_1e21_V_per_m2": 0.81, "asymmetry": 0.11, "Vzz_axis": "along b", "isotope": "63Cu", "quadrupole_coupling_size_MHz": 4.31, "highest_NQR_line_MHz": 2.16}, "Ga1": {"Vzz_1e21_V_per_m2": 13.7, "asymmetry": 0.04, "isotope": "69Ga", "quadrupole_coupling_size_MHz": 56.5, "highest_NQR_line_MHz": 28.3}, "Ga2": {"Vzz_1e21_V_per_m2": -4.66, "asymmetry": 0.01, "isotope": "69Ga", "quadrupole_coupling_size_MHz": 19.3, "highest_NQR_line_MHz": 9.64}}}, "structure": {"cell": {"a": 5.269, "b": 8.333, "c": 5.271}, "sites": [["Mo", "2a", 0, 0, 0], ["Mo", "2c", 0.5, 0, 0.5], ["Cu", "2b", 0.5, 0, 0], ["Ga", "2d", 0, 0, 0.5], ["Ga", "8m", 0.25, 0.25, 0.2445]], "relaxed_in": "r²SCAN", "starting_structure": "a calculated one from the Open Quantum Materials Database"}, "ground_state": {"method": "r²SCAN", "program": "dft", "energy_above_hull_meV_per_atom": 72, "magnetic_order": "none"}, "notes_on_the_results": {"notes": ["By Löwdin's projections, Cu's d orbitals hold 9.71 electrons, and dxy + dx²−y² − (dxz + dyz)/2 − dz² is −0.10, with z along the axis of Vzz. These counts move charge from anions to cations, so they compare only between sites with like neighbours, and to about 0.03 electron. A positive imbalance makes Vzz more positive, but uneven p orbitals, which aren't counted, often outweigh it.", "At Mo1, Mo2, Ga1 and Ga2, a coarser mesh of k-points may change the gradient by up to a quarter, or by 0.04 × 10²¹ V/m² where it is small.", "The remaining notes are on the crystal's structure and ground state.", "Another structure of this formula, one from OQMD in space group P-4m2, lies 68 meV per atom below the crystal."]}, "run_times": {"this_property": ["r²SCAN single point with electric field gradients, 2 runs (8 atoms): 14 s (1,536 k-points) and 40 s (3,456 k-points) on 16 vCPUs.", "r²SCAN single point (8 atoms, 720 k-points): 33 s on 4 vCPUs (Intel Xeon).", "Together these used 17 vCPU-minutes."]}}